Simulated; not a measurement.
{"title": "The binding of C–Cl pairs in Mo", "host": {"structure": "body-centred cubic", "space_group": "Im-3m (229)", "sites_in_the_supercell": 108, "its_shortest_side_Å": 13.4}, "method": "Plane-wave PAW DFT in VASP 6.6.1, at 0 K and with no zero-point energy, in one periodic supercell of the ideal crystal. The learned potential PET-MAD proposed starts, and r²SCAN relaxed them. PBEsol and RPBE are single points on those structures, scaled to each one's own volume, and might themselves prefer others. All three share r²SCAN's corrections for a denser k-mesh and for elastic images. Relaxations were at a fixed lattice, at 420 eV on a 2×2×2 Γ-centred mesh. The pairs' began shaken, and any symmetry that they nearly ended with was then made exact. The guests' values are from final single points at 500 eV, on a 3×3×3 Γ-centred mesh, with Gaussian smearing of 0.2 eV extrapolated to none. The denser mesh is 5×5×5 Γ-centred, with r²SCAN's density held, so VASP warns of its stress and forces, which aren't used. The potential relaxed 57 placings of the pair, and r²SCAN 3 of those: the nearest few, and the potential's lowest. So a lower form, or a bound one further apart, can have been missed. Sites are compared without the correction for images, with a replaced atom going to the bulk. No run with a guest had spin.", "definitions": "A binding energy is the total energy of the two lone guests' cells, less that of the pair's cell and the perfect one, so it's positive where they attract. It's corrected for each cell's elastic energy with its periodic images, by point dipoles in an anisotropic continuum, from r²SCAN's stresses and stiffness in all three methods. Each guest is on the site that r²SCAN found lowest for it alone, of those listed as tried, and may shift in a pair. Only the lowest place of each sort is given, and another, such as a second kind of void, can lie within 0.03 eV. The host lacks only the atoms that the guests replace. No further vacancy, antisite or third guest takes part, and nothing precipitates, though any of those may lie far lower. Spins are collinear, with no spin–orbit coupling. A relaxation volume is that by which the free crystal would swell, and a moment is that in the atom's own sphere. A guest's neighbours are the host's atoms up to 0.35 Å beyond its nearest. A lone guest's offset of under 0.1 Å from its site may only be left from a shaken start.", "lab_check": "Pairs of a substitutional and an interstitial guest missed our mark against measurements. For O with Ti, V and Ta in Nb, r²SCAN binds too weakly by 0.19, 0.14 and 0.24 eV (27, 25 and 80%), so its mean error is 37% of their mean binding, where the mark was 30%. The signs and the order are right. Those measurements (Lauf and Altstetter, Acta Metall. 27, 1979) rest on a model of trapping in alloys of a few per cent. No other host, and no interstitial but O, was checked.", "known_errors": "The cell's size is probably the largest error. Going from 108 to 256 atoms moved r²SCAN's binding energy of the closest pair by 0.004 eV (2%) for Al–Al in Cu and 0.005 (10%) for Cu–Cu in Al, but by 0.08 (48%) for Ti–O in Al, whose greatest fell by 0.06 (60%). So one of under about 0.1 eV may be the cell's, even where the methods agree. Relaxing at the coarser settings can leave 0.02 eV, which is 20% of a weak binding of 0.1 eV. In five cases, denser meshes moved r²SCAN's by up to 0.024 eV (at most 14% of a case's largest), and the other two methods', with the shared correction, by up to 0.04 (at most 42%). In two, a higher cutoff with harder datasets moved them by up to 0.008 eV (5%). Those tests moved a lone guest's relaxation volume by up to 1.3 Å³ (20%). A harder search with the same potential, from another seed, found no lower pair in 6 of 6 cases. All these tests were in Al or Cu, but for one of the self-consistent mesh in Mo. Halving the smearing moves a binding energy by 0.005 eV on average (5% of a weak one), and by up to 0.025. No second code has repeated these values.", "host's_volume_per_atom_Å³": {"r²SCAN": 15.7, "PBEsol": 15.36, "RPBE": 16.04}, "lone_guests_in_r²SCAN": {"C": {"site": "between the sites", "other_sites_tried_eV_above_it": {"off-centre in a vacancy of Mo": 1.43}, "neighbours_Å": "2 Mo at 1.95, 4 Mo at 2.18", "Bader_charge": -1.49, "relaxation_volume_Å³": 8.7, "principal_elastic_dipoles_eV": [8.5, 8.5, 27.2]}, "Cl": {"site": "in place of Mo", "other_sites_tried_eV_above_it": {"between the sites": 3.0}, "neighbours_Å": "4 Mo at 2.52, 1 Mo at 2.83", "off_its_site_Å": 0.4, "Bader_charge": -0.79, "relaxation_volume_Å³": 1.0, "principal_elastic_dipoles_eV": [1.4, 1.8, 1.8]}}, "pairs": [{"distance_Å": 2.39, "binding_energy_eV": {"r²SCAN": 0.904, "PBEsol": 0.855, "RPBE": 0.708}, "of_which_the_corrections_eV": {"for_images": -0.011, "to_the_densest_mesh": -0.039}, "r²SCAN": {"shared_neighbours": 0, "change_in_relaxation_volume_Å³": -2.0, "host's_largest_move_Å": 0.29, "C": {"neighbours_Å": "1 Mo at 2.03, 4 Mo at 2.15", "Bader_charge": -1.3}, "Cl": {"neighbours_Å": "1 Mo at 2.36, 4 Mo at 2.38", "off_its_site_Å": 0.97, "Bader_charge": -0.78}}}, {"distance_Å": 2.76, "binding_energy_eV": {"r²SCAN": 0.347, "PBEsol": 0.158, "RPBE": 0.219}, "of_which_the_corrections_eV": {"for_images": 0.012, "to_the_densest_mesh": -0.035}, "r²SCAN": {"shared_neighbours": 0, "change_in_relaxation_volume_Å³": 1.1, "host's_largest_move_Å": 0.36, "C": {"neighbours_Å": "2 Mo at 1.94, 2 Mo at 2.16, 1 Mo at 2.17", "Bader_charge": -1.36}, "Cl": {"neighbours_Å": "2 Mo at 2.43, 2 Mo at 2.55, 1 Mo at 2.69", "off_its_site_Å": 0.54, "Bader_charge": -0.77}}}, {"distance_Å": 3.83, "binding_energy_eV": {"r²SCAN": 0.287, "PBEsol": 0.252, "RPBE": 0.242}, "of_which_the_corrections_eV": {"for_images": 0.009, "to_the_densest_mesh": -0.031}, "r²SCAN": {"shared_neighbours": 0, "change_in_relaxation_volume_Å³": 0.1, "host's_largest_move_Å": 0.39, "C": {"neighbours_Å": "1 Mo at 1.94, 1 Mo at 1.96, 2 Mo at 2.16, 2 Mo at 2.23", "Bader_charge": -1.5}, "Cl": {"neighbours_Å": "2 Mo at 2.50, 2 Mo at 2.51, 1 Mo at 2.81", "off_its_site_Å": 0.42, "Bader_charge": -0.79}}}], "greatest_binding_energy_of_these_eV": {"r²SCAN": 0.904, "PBEsol": 0.855, "RPBE": 0.708}, "the_methods'_agreement": {"the_closest_form": "attracts in r²SCAN, PBEsol and RPBE", "each_method's_lowest_form": "attracts in r²SCAN, PBEsol and RPBE", "methods_that_prefer_another_form_than_r²SCAN's_by_over_0.02_eV": "none"}, "pairing_constant": {"about": "The number of pairs over the product of the lone guests' numbers, all three counted per host atom, in a dilute solution at equilibrium. It's summed over the listed forms that bind, each by its number of orientations, and has no vibrational or magnetic entropy, so it's good only to an order of magnitude at best. It's less sure where a lone guest rattles on its site, as F does in Cu, whose 24 orientations could as well count as one. The guests may not move fast enough to reach it.", "log10_at_100_°C": {"r²SCAN": 11.7, "PBEsol": 11.1, "RPBE": 9.1}, "log10_at_400_°C": {"r²SCAN": 6.3, "PBEsol": 5.9, "RPBE": 4.8}}, "atoms_near_r²SCAN's_lowest_pair_Å": "C 0.00 0.00 0.00; Cl 0.00 0.00 -2.39; Mo 0.00 0.00 2.03; Mo -1.52 1.52 0.13; Mo -1.52 -1.52 0.13; Mo 1.52 -1.52 0.13; Mo 1.52 1.52 0.13; Mo 0.00 0.00 -4.75; Mo 1.63 1.63 -3.00; Mo -1.63 -1.63 -3.00; Mo -1.63 1.63 -3.00; Mo 1.63 -1.63 -3.00; Mo 0.00 3.21 -1.41; Mo 3.21 0.00 -1.41; Mo -3.21 0.00 -1.41; Mo 0.00 -3.21 -1.41", "doubts": ["Some of these results are doubtful; see the notes after them."], "notes_on_the_results": {"doubts": ["r²SCAN's binding energy is still +0.29 eV in the farthest form, so further shells, and the guests' periodic images, may matter too."]}, "run_times": ["a reference's energy against its size, by r²SCAN in VASP (1 atoms): 62 s on 32 vCPUs (AMD EPYC).", "a reference's energy against its size, by PBEsol in VASP (1 atoms): 46 s on 32 vCPUs (AMD EPYC).", "a reference's energy against its size, by RPBE in VASP (1 atoms): 48 s on 32 vCPUs (AMD EPYC).", "a relaxation by r²SCAN at the quick settings, in VASP, 13 runs (108 to 109 atoms): 2,053 to 18,753 s each on 32 vCPUs (AMD EPYC, Intel Xeon).", "the strained host, for its stiffness, by r²SCAN in VASP, 6 runs (1 atoms): 311 to 1,766 s each on 32 vCPUs (AMD EPYC).", "tests of the perfect cell for a distortion and a moment, by r²SCAN in VASP (108 atoms): 12,443 s on 32 vCPUs (AMD EPYC).", "a single point by r²SCAN at the final settings, and on a denser mesh with its density held, in VASP, 9 runs (108 to 109 atoms): 3,344 to 13,168 s each on 32 vCPUs (AMD EPYC, Intel Xeon).", "a search with the learned potential PET-MAD, 9 runs: 36 to 242 s each on 8 vCPUs (AMD EPYC).", "a single point by PBEsol at the final settings, in VASP, 6 runs (108 to 109 atoms): 833 to 2,413 s each on 32 vCPUs (AMD EPYC, Intel Xeon).", "a single point by RPBE at the final settings, in VASP, 6 runs (108 to 109 atoms): 989 to 2,457 s each on 32 vCPUs (AMD EPYC, Intel Xeon)."]}